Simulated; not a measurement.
{"formula": "Rh6In2Sn3B2", "space_group": "P-62m", "property": "plasma frequency and Fermi velocity", "method": {"name": "r²SCAN", "program": "The DFT code and BoltzTraP2 26.3.1", "known_error": "In our tests on 28 metals, its plasma frequencies missed the measured ones by 13% in the median and were mostly too high, most of all in the magnets Fe and FeSn, at 1.7 and 2.6 times the measured."}, "notes": ["BoltzTraP2 interpolated the bands from 216 irreducible k-points. The sums over the Fermi surface are at 300 K, without spin–orbit coupling. The plasma frequency is Drude's, unscreened. All electrons are taken to have one mean free path λ, which isn't calculated. Correlations that make electrons heavier are left out."], "values": {"plasma_frequency_eV": 3.53, "rms_fermi_velocity_1e5_m_per_s": 5.15, "resistivity_times_mean_free_path_1e-16_ohm_m2": 21.6, "lowest_plasma_frequency_eV": 3.27, "highest_plasma_frequency_eV": 3.99, "resistivity_times_mean_free_path_along_best_axis_1e-16_ohm_m2": 16.7, "resistivity_times_mean_free_path_along_worst_axis_1e-16_ohm_m2": 25.3}, "structure": {"cell": {"a": 6.601, "c": 5.593}, "sites": [["Rh", "6i", 0.2507, 0, 0.2483], ["In", "2c", "1/3", "2/3", 0], ["Sn", "3g", 0.5959, 0, 0.5], ["B", "1a", 0, 0, 0], ["B", "1b", 0, 0, 0.5]], "relaxed_in": "r²SCAN", "starting_structure": "a calculated one, made by putting other elements into a structure from the Materials Project or the Crystallography Open Database and relaxing it with the learned potential PET-OMat"}, "ground_state": {"method": "r²SCAN", "program": "dft", "energy_above_hull_meV_per_atom": 13, "magnetic_order": "none"}, "notes_on_the_results": {"notes": ["The plasma frequency is 3.27 eV in the ab plane and 3.99 along c, with a root mean square of 3.53. On their own k-mesh, these sums have 0.29 states per eV and atom at the Fermi level.", "The resistivity times λ is 25.3 × 10⁻¹⁶ Ω m² in the ab plane and 16.7 along c, with a harmonic mean of 21.6."]}, "run_times": {"this_property": ["r²SCAN single point with band energies (13 atoms, 252 k-points, bands at 40 k-points): 28 s on 4 vCPUs (AMD EPYC).", "r²SCAN single point with band energies, 4 runs (13 atoms, 252 k-points): from 17 s (bands at 98 k-points) to 46 s (bands at 320 k-points) on 16 vCPUs (AMD EPYC), summing to 2.1 min.", "BoltzTraP2, band interpolation and Boltzmann transport, 3 runs (13 atoms, 7 bands): from 5 s (40 irreducible k-points) to 5 s (216 irreducible k-points) on 4 vCPUs (AMD EPYC), summing to 15 s.", "Together these used 36 vCPU-minutes."]}}